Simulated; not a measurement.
{"formula": "SrCaPb", "space_group": "Pnma", "property": "infrared spectrum", "method": {"name": "r²SCAN, from the harmonic vibrations at Γ and the Born charges", "program": "dft", "known_error": "In our tests of r²SCAN on 200 measured infrared and Raman lines of 41 crystals, half of the frequencies were within 1.6% and nine in ten within 7%, soft ones worst, but no intensity was compared with a measurement."}, "notes": ["By symmetry, the optical modes are 6Ag + 3B1g + 6B2g + 3B3g, seen in Raman spectra alone; 5B1u + 2B2u + 5B3u, seen in infrared spectra alone; and 3Au, seen in neither.", "The lines are at their harmonic, transverse frequencies. Stability away from Γ wasn't calculated. Intensities are areas, averaged over directions and for a mole of the formula as it's written. A relative one has the largest as 100, and is null where symmetry forbids the line. Brackets give the direction of the field that is absorbed. Only the main shares of the kinetic energy are given.", "The values leave out spin–orbit coupling.", "The remaining notes are on the crystal's structure and ground state.", "Without spin–orbit coupling, the gap in r²SCAN of a compound of Pb, Bi or Po can be far wider than the real one, as it is in PbTe and Bi₂Te₃.", "With spin–orbit coupling a gap in r²SCAN is usually too narrow, so it needn't be nearer the real one than the gap without."], "structure": {"cell": {"a": 8.515, "b": 5.21, "c": 9.663}, "sites": [["Sr", "4c", 0.0209, 0.25, 0.1819], ["Ca", "4c", 0.1487, 0.25, 0.5715], ["Pb", "4c", 0.2648, 0.25, 0.8919]], "relaxed_in": "r²SCAN", "starting_structure": "a measured one from the Crystallography Open Database"}, "values": {"infrared_active_lines": 12, "strongest_line_cm-1": 82, "its_intensity_km_per_mol": 128, "total_intensity_km_per_mol": 524, "highest_polar_longitudinal_frequency_cm-1": 176, "lines": [{"frequency_cm-1": 50, "symmetry": "Au", "relative_intensity": null, "raman_active": false, "kinetic_energy": "Pb 89%"}, {"frequency_cm-1": 51, "symmetry": "Ag", "relative_intensity": null, "raman_active": true, "kinetic_energy": "Pb 86%"}, {"frequency_cm-1": 54, "symmetry": "B1u (∥ c)", "relative_intensity": 2, "raman_active": false, "kinetic_energy": "Pb 84%"}, {"frequency_cm-1": 58, "symmetry": "B3g", "relative_intensity": null, "raman_active": true, "kinetic_energy": "Pb 94%"}, {"frequency_cm-1": 61, "symmetry": "B1g", "relative_intensity": null, "raman_active": true, "kinetic_energy": "Pb 94%"}, {"frequency_cm-1": 62, "symmetry": "B3u (∥ a)", "relative_intensity": 7, "raman_active": false, "kinetic_energy": "Sr 49%, Pb 47%"}, {"frequency_cm-1": 63, "symmetry": "Ag", "relative_intensity": null, "raman_active": true, "kinetic_energy": "Pb 89%"}, {"frequency_cm-1": 67, "symmetry": "B2g", "relative_intensity": null, "raman_active": true, "kinetic_energy": "Pb 98%"}, {"frequency_cm-1": 76, "symmetry": "Au", "relative_intensity": null, "raman_active": false, "kinetic_energy": "Sr 95%"}, {"frequency_cm-1": 77, "symmetry": "B2g", "relative_intensity": null, "raman_active": true, "kinetic_energy": "Pb 92%"}, {"frequency_cm-1": 78, "symmetry": "B1g", "relative_intensity": null, "raman_active": true, "kinetic_energy": "Sr 93%"}, {"frequency_cm-1": 80, "symmetry": "Ag", "relative_intensity": null, "raman_active": true, "kinetic_energy": "Sr 87%"}, {"frequency_cm-1": 82, "symmetry": "B3u (∥ a)", "relative_intensity": 51, "raman_active": false, "kinetic_energy": "Sr 53%, Pb 47%"}, {"frequency_cm-1": 82, "symmetry": "B1u (∥ c)", "relative_intensity": 71, "raman_active": false, "kinetic_energy": "Sr 64%, Pb 32%"}, {"frequency_cm-1": 82, "symmetry": "B2u (∥ b)", "relative_intensity": 100, "raman_active": false, "kinetic_energy": "Sr 69%, Pb 31%"}, {"frequency_cm-1": 84, "symmetry": "B3g", "relative_intensity": null, "raman_active": true, "kinetic_energy": "Sr 98%"}, {"frequency_cm-1": 86, "symmetry": "Ag", "relative_intensity": null, "raman_active": true, "kinetic_energy": "Sr 79%, Ca 15%"}, {"frequency_cm-1": 86, "symmetry": "B2g", "relative_intensity": null, "raman_active": true, "kinetic_energy": "Sr 87%"}, {"frequency_cm-1": 88, "symmetry": "B3u (∥ a)", "relative_intensity": 40, "raman_active": false, "kinetic_energy": "Sr 57%, Pb 37%"}, {"frequency_cm-1": 102, "symmetry": "B1u (∥ c)", "relative_intensity": 23, "raman_active": false, "kinetic_energy": "Sr 65%, Ca 20%, Pb 15%"}, {"frequency_cm-1": 105, "symmetry": "B2g", "relative_intensity": null, "raman_active": true, "kinetic_energy": "Sr 92%"}, {"frequency_cm-1": 139, "symmetry": "B3u (∥ a)", "relative_intensity": 33, "raman_active": false, "kinetic_energy": "Ca 86%"}, {"frequency_cm-1": 148, "symmetry": "B2g", "relative_intensity": null, "raman_active": true, "kinetic_energy": "Ca 99%"}, {"frequency_cm-1": 153, "symmetry": "B1u (∥ c)", "relative_intensity": 11, "raman_active": false, "kinetic_energy": "Ca 69%, Sr 29%"}, {"frequency_cm-1": 157, "symmetry": "Ag", "relative_intensity": null, "raman_active": true, "kinetic_energy": "Ca 84%"}, {"frequency_cm-1": 163, "symmetry": "B2u (∥ b)", "relative_intensity": 38, "raman_active": false, "kinetic_energy": "Ca 88%"}, {"frequency_cm-1": 165, "symmetry": "Au", "relative_intensity": null, "raman_active": false, "kinetic_energy": "Ca 93%"}, {"frequency_cm-1": 167, "symmetry": "Ag", "relative_intensity": null, "raman_active": true, "kinetic_energy": "Ca 93%"}, {"frequency_cm-1": 171, "symmetry": "B1u (∥ c)", "relative_intensity": 33, "raman_active": false, "kinetic_energy": "Ca 87%"}, {"frequency_cm-1": 173, "symmetry": "B3u (∥ a)", "relative_intensity": 3, "raman_active": false, "kinetic_energy": "Ca 92%"}, {"frequency_cm-1": 174, "symmetry": "B3g", "relative_intensity": null, "raman_active": true, "kinetic_energy": "Ca 95%"}, {"frequency_cm-1": 183, "symmetry": "B1g", "relative_intensity": null, "raman_active": true, "kinetic_energy": "Ca 92%"}, {"frequency_cm-1": 183, "symmetry": "B2g", "relative_intensity": null, "raman_active": true, "kinetic_energy": "Ca 87%"}]}, "ground_state": {"method": "r²SCAN", "program": "dft", "energy_above_hull_meV_per_atom": 0, "magnetic_order": "none"}, "notes_on_the_results": {"notes": ["The Born charges, as means over directions and each element's atoms, are 2.19 for Sr, 1.52 for Ca and −3.71 for Pb."]}, "run_times": {"this_property": ["r²SCAN DFPT Γ-point phonons, permittivity and Born charges with their ground state (12 atoms, 90 k-points, further k-points of its own for the field's response): 2.5 min on 16 vCPUs (AMD EPYC)."]}}